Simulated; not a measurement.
{"formula": "AuGeP", "space_group": "C2", "property": "quasiparticle band gap", "method": {"name": "G₀W₀ from r²SCAN, without phonons or spin–orbit coupling, but for the values that name the coupling", "program": "dft", "known_error": "In our tests on 16 compounds of silver, whose filled d levels lie near the valence top, G₀W₀ from r²SCAN was 0.2 eV narrower than the measured gap on average."}, "notes": ["For the gap with spin–orbit coupling, each band edge is moved as the coupling moves it in r²SCAN.", "The DFT code gives the quasiparticle levels, and our own scripts extrapolate them in plane waves and k-points and interpolate them onto a denser mesh of k-points.", "Coordinates of k are in the reciprocal axes of the conventional cell."], "caution": "The crystal's structure or ground state is in some doubt; see the notes after the results.", "structure": {"cell": {"a": 7.347, "b": 6.091, "c": 6.162, "beta": 119.51}, "sites": [["Au", "4c", 0.2456, 0, 0.2577], ["Ge", "4c", 0.1901, 0.381, 0.0845], ["P", "4c", 0.1723, 0.1295, 0.579]], "relaxed_in": "r²SCAN", "starting_structure": "a guess, made by putting other elements into another crystal's structure, and relaxing or resizing it with learned potentials"}, "values": {"band_gap_eV": 0.63, "gap_type": "indirect", "valence_top_at": "near k = (0.36, 0, −0.41)", "conduction_bottom_at": "near k = (0.54, 0, −0.68)", "least_direct_gap_eV": 1.07, "least_direct_gap_at": "near k = (0.41, 0, −0.42)", "numerical_error_eV": 0.08, "quasiparticle_weight_at_valence_top": 0.78, "quasiparticle_weight_at_conduction_bottom": 0.79, "gap_between_the_same_states_in_r²SCAN_eV": 0.44, "gap_between_the_same_states_with_bare_exchange_eV": 4.0, "band_gap_with_spin_orbit_eV": 0.57, "least_direct_gap_with_spin_orbit_eV": 0.97}, "ground_state": {"method": "r²SCAN", "program": "dft", "energy_above_hull_meV_per_atom": 35, "band_gap_eV": 0.44, "band_gap_with_spin_orbit_eV": 0.39, "magnetic_order": "none"}, "notes_on_the_results": {"notes": ["At their nearest, the two edges' k-points lie 0.28 Å⁻¹ apart.", "On 144 k-points, with the screening and the empty bands cut off at 100 eV, G₀W₀'s gap is an unconverged 0.60 eV. Extrapolating the mesh, from 64 and 144 points, changes that by +0.01 eV. Extrapolating the basis, by runs with harder PAW files and cutoffs of up to 260 eV on a coarser mesh, and by a remainder that is fitted to higher cutoffs in small cells, changes it by +0.02 eV. An edge lies between the mesh's points, where the correction is interpolated. The numerical error is about ±0.08 eV, mostly from the basis.", "The remaining notes are on the crystal's structure and ground state.", "The crystal lies 35 meV per atom above another structure of this formula, one from our own calculations in space group Cc."]}, "run_times": {"this_property": ["G₀W₀@r²SCAN quasiparticle energies with their ground state, 5 runs (6 atoms): from 10 s (2×2×2 k-mesh, 311 bands, 100 eV screening cutoff) to 80 s (2×2×2 k-mesh, 1,180 bands, 260 eV screening cutoff) on 4 vCPUs (Intel Xeon), summing to 3.4 min.", "G₀W₀@r²SCAN quasiparticle energies with their ground state (6 atoms, 144 k-points, 311 bands, 100 eV screening cutoff): 37 s on 16 vCPUs (AMD EPYC).", "r²SCAN single point with band energies, 2 runs (6 atoms, 175 k-points): 10 s (bands at 5 k-points) and 18 s (bands at 55 k-points) on 4 vCPUs.", "r²SCAN+SOC single point with band energies (6 atoms, 147 k-points, with a search for the band edges over many further k-points): 18 s on 16 vCPUs (AMD EPYC).", "Together these used 30 vCPU-minutes."]}}